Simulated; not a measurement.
{"formula": "CsNa2Be6(BO3)5", "space_group": "C2", "property": "second-order optical susceptibility", "method": {"name": "r²SCAN perturbation theory to third order, for the electrons at low frequency with the ions held", "program": "The DFT code, with our own scripts for the figures over directions", "known_error": "In our tests on 17 crystals with gaps over 1.5 eV in r²SCAN, a main entry was typically 15% from the one measured with infrared light and at worst 3 times it, in NaNO₂, and small entries were far rougher."}, "notes": ["The response has local fields but no excitons, and keeps r²SCAN's own gap, which is about 5.0 eV on its k-mesh, though a mesh can miss the band edges.", "d is half of χ⁽²⁾, in Voigt's notation with x along a, y along b and z normal to both. Symmetry, and Kleinman's at low frequency, gives the entries that aren't listed, and all change sign in the inverted crystal.", "A powder's d is Kurtz and Perry's root mean square over orientations, which ignores phase matching. The largest d is a size, without its sign.", "Miller's ratio is the powder's d over the cube of the mean linear susceptibility.", "The remaining notes are on the crystal's structure and ground state.", "The gap in r²SCAN is typically 20 to 30% too narrow, by our tests."], "values": {"powder_d_pm_per_V": 0.39, "largest_d_with_pump_and_harmonic_polarised_alike_pm_per_V": 0.63, "light_polarised_for_that_d": "along b", "d_pm_per_V": {"d22": 0.63, "d23": -0.46, "d14": -0.21, "d16": 0.01}, "refractive_indices_for_light_polarised": {"at θ = 65° from z and φ = 180° from x": 1.536, "along b": 1.543, "at θ = 25° from z and φ = 0° from x": 1.582}, "miller_ratio_pm_per_V": 0.139}, "structure": {"cell": {"a": 13.872, "b": 4.418, "c": 10.848, "beta": 103.19}, "sites": [["Cs", "2a", 0, 0.0036, 0], ["Na", "4c", 0.1859, 0.4817, 0.5412], ["Be", "4c", 0.0125, 0.4754, 0.6346], ["Be", "4c", 0.1423, 0.975, 0.7017], ["Be", "4c", 0.2426, 0.4783, 0.0777], ["B", "2b", 0, 0.9692, 0.5], ["B", "4c", 0.1619, 0.4763, 0.8357], ["B", "4c", 0.1661, 0.4908, 0.2758], ["O", "2b", 0, 0.2784, 0.5], ["O", "4c", 0.0538, 0.8116, 0.6011], ["O", "4c", 0.0886, 0.4959, 0.3325], ["O", "4c", 0.1096, 0.3217, 0.7313], ["O", "4c", 0.1553, 0.4941, 0.1478], ["O", "4c", 0.1636, 0.7857, 0.8346], ["O", "4c", 0.2116, 0.3196, 0.9394], ["O", "4c", 0.2386, 0.9826, 0.6422]], "relaxed_in": "r²SCAN", "starting_structure": "a measured one from the Crystallography Open Database"}, "ground_state": {"method": "r²SCAN", "program": "dft", "energy_above_hull_meV_per_atom": 7, "magnetic_order": "none"}, "run_times": {"this_property": ["r²SCAN DFPT Raman tensors and χ⁽²⁾ with their ground state (29 atoms, 12 k-points, 36-point k-mesh for the density and further k-points of its own for the field's response): 88 s on 16 vCPUs (Intel Xeon)."]}}